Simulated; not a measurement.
{"formula": "YSc3", "space_group": "Cmcm", "property": "orbital make-up of the electronic states", "method": {"name": "r²SCAN, with Löwdin's projections of the states", "program": "our DFT code", "known_error": "In our tests on 61 crystals, our DFT code and VASP agreed within 0.05 eV on a centre and 1 point on a share nine times in ten, but another choice of orbitals often changes a share by 10 to 60% of itself, and typically moves a centre by 0.1 eV, or by 0.3 for an early metal's d and 0.7 for a metal's p."}, "notes": ["Our DFT code projects the states on free atoms' orbitals, made orthogonal by Löwdin's method, and our own script averages over energy, so counts and shares are approximate.", "A shell's centre is the mean energy of the middle 80% of its filled states, over all its element's atoms, and its marks are the means around their 10% and 90% points. Its count includes its share of the bonds, so a formally empty shell has one too.", "Energies are from the Fermi level, and states are counted down to −17 eV. A shell may have gaps between its marks, so its centre is a mean and needn't be a level. Weight in a distant band can pull a mark far out, and the centre too.", "Densities of states are of both spins, and are converged to about 5%, except beside narrow peaks and in dips. Those at the Fermi level are averaged over about 0.1 eV, so beside a steep edge they take in its tail.", "The rest of the states lies in shells that aren't named, such as most elements' outer s, or in no orbital, as between the atoms. Most metals' empty p shells aren't projected on, so their neighbours' counts and shares take in part of that weight.", "The d shells of Y and Sc are wide enough to take in part of the neighbours' states, so their weight in the filled states and at the Fermi level can be too high.", "The remaining notes are on the crystal's structure and ground state.", "r²SCAN can give a metal moments that are too large, or that the real one lacks, and can choose the wrong order."], "caution": "The crystal's structure or ground state is in some doubt; see the notes after the results.", "structure": {"cell": {"a": 6.767, "b": 11.713, "c": 5.457}, "sites": [["Y", "4c", 0, 0.0863, 0.25], ["Sc", "4c", 0, 0.5844, 0.25], ["Sc", "8g", 0.2468, 0.3319, 0.25]], "relaxed_in": "r²SCAN", "starting_structure": "a calculated one from the Alexandria database"}, "values": {"filled_shells": {"Y 4d": {"electrons_per_atom": 2.3, "centre_eV": -1.11, "lower_mark_eV": -2.3, "upper_mark_eV": -0.3}, "Sc 3d": {"electrons_per_atom": 1.8, "centre_eV": -0.92, "lower_mark_eV": -2.0, "upper_mark_eV": -0.2}}, "states_at_the_fermi_level_per_eV_per_atom": 0.88, "mean_states_per_eV_per_atom_in_ranges_from_the_fermi_level": {"−1.5 to 0 eV": 1.2, "−0.3 to 0 eV": 0.85, "0 to 0.3 eV": 0.98, "0 to 1.5 eV": 1.7}, "shares_at_the_fermi_level_percent": {"Sc 3d": 67, "Y 4d": 22, "the rest": 11}, "states_at_the_fermi_level_per_eV_per_atom_of_its_element": {"Y 4d": 0.79, "Sc 3d": 0.78}}, "ground_state": {"method": "r²SCAN", "program": "our DFT code", "energy_above_hull_meV_per_atom": 35, "magnetic_order": "ferromagnetic"}, "notes_on_the_results": {"notes": ["Within 1.5 eV of the Fermi level the density of states, per eV and atom and averaged over about 0.1 eV, is highest (2.40) at +1.30 eV. Within 1.5 eV of the Fermi level it is lowest (0.83) at the lower end of that range.", "The remaining notes are on the crystal's structure and ground state.", "Another structure of this formula, one built by analogy with a form of Lu₃Y, in space group P6_3/mmc, lies 11 meV per atom below the crystal."]}, "run_times": {"this_property": ["Our DFT code, r²SCAN single point with density of states (8 atoms, 252 k-points, 1,452-point k-mesh for the density of states, spin-polarised): 22 s on 16 vCPUs (AMD EPYC)."]}}